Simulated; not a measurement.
{"formula": "KGaP4O12", "space_group": "C2/m", "property": "infrared spectrum", "method": {"name": "r²SCAN, from the harmonic vibrations at Γ and the Born charges", "program": "dft", "known_error": "In our tests of r²SCAN on 200 measured infrared and Raman lines of 41 crystals, half of the frequencies were within 1.6% and nine in ten within 7%, soft ones worst, but no intensity was compared with a measurement."}, "notes": ["By symmetry, the optical modes are 26Ag + 25Bg, seen in Raman spectra alone; and 26Au + 28Bu, seen in infrared spectra alone.", "Only a few kinds of bond are examined in naming a mode's motion, so it may also stretch others.", "The lines are at their harmonic, transverse frequencies. Stability away from Γ wasn't calculated. Intensities are areas, averaged over directions and for a mole of the formula as it's written. A relative one has the largest as 100, and is null where symmetry forbids the line. Brackets give the direction of the field that is absorbed. Only the main shares of the kinetic energy are given.", "The remaining notes are on the crystal's structure and ground state.", "The gap in r²SCAN is typically 20 to 30% too narrow, by our tests."], "caution": "Some of these results are doubtful; see the notes after them.", "values": {"infrared_active_lines": 54, "strongest_line_cm-1": 966, "its_intensity_km_per_mol": 2401, "total_intensity_km_per_mol": 12380, "highest_polar_longitudinal_frequency_cm-1": 1333, "lines": [{"frequency_cm-1": 46, "symmetry": "Bg", "relative_intensity": null, "raman_active": true, "kinetic_energy": "O 89%", "motion": "bends P₈O₂₄ groups"}, {"frequency_cm-1": 72, "symmetry": "Bu (⊥ b)", "relative_intensity": 0, "raman_active": false, "kinetic_energy": "K 57%, O 27%"}, {"frequency_cm-1": 80, "symmetry": "Au (∥ b)", "relative_intensity": 0, "raman_active": false, "kinetic_energy": "O 54%, P 23%, Ga 21%", "motion": "bends P₈O₂₄ groups"}, {"frequency_cm-1": 82, "symmetry": "Bu (⊥ b)", "relative_intensity": 1, "raman_active": false, "kinetic_energy": "O 47%, K 34%"}, {"frequency_cm-1": 88, "symmetry": "Ag", "relative_intensity": null, "raman_active": true, "kinetic_energy": "K 94%"}, {"frequency_cm-1": 97, "symmetry": "Bg", "relative_intensity": null, "raman_active": true, "kinetic_energy": "O 60%, P 25%", "motion": "bends P₈O₂₄ groups"}, {"frequency_cm-1": 98, "symmetry": "Bu (⊥ b)", "relative_intensity": 0, "raman_active": false, "kinetic_energy": "K 77%"}, {"frequency_cm-1": 102, "symmetry": "Ag", "relative_intensity": null, "raman_active": true, "kinetic_energy": "O 57%, P 28%, K 16%", "motion": "bends P₈O₂₄ groups"}, {"frequency_cm-1": 115, "symmetry": "Bg", "relative_intensity": null, "raman_active": true, "kinetic_energy": "O 52%, K 25%, P 23%"}, {"frequency_cm-1": 118, "symmetry": "Ag", "relative_intensity": null, "raman_active": true, "kinetic_energy": "O 88%", "motion": "bends P₈O₂₄ groups"}, {"frequency_cm-1": 120, "symmetry": "Au (∥ b)", "relative_intensity": 1, "raman_active": false, "kinetic_energy": "K 42%, O 32%"}, {"frequency_cm-1": 121, "symmetry": "Bg", "relative_intensity": null, "raman_active": true, "kinetic_energy": "K 55%, O 31%"}, {"frequency_cm-1": 123, "symmetry": "Ag", "relative_intensity": null, "raman_active": true, "kinetic_energy": "K 86%"}, {"frequency_cm-1": 128, "symmetry": "Au (∥ b)", "relative_intensity": 0, "raman_active": false, "kinetic_energy": "O 41%, Ga 27%, K 23%"}, {"frequency_cm-1": 138, "symmetry": "Bu (⊥ b)", "relative_intensity": 1, "raman_active": false, "kinetic_energy": "O 86%", "motion": "bends P₈O₂₄ groups"}, {"frequency_cm-1": 144, "symmetry": "Bu (⊥ b)", "relative_intensity": 2, "raman_active": false, "kinetic_energy": "O 54%, Ga 21%, P 20%", "motion": "bends P₈O₂₄ groups"}, {"frequency_cm-1": 149, "symmetry": "Ag", "relative_intensity": null, "raman_active": true, "kinetic_energy": "O 80%, P 18%", "motion": "bends P₈O₂₄ groups"}, {"frequency_cm-1": 164, "symmetry": "Au (∥ b)", "relative_intensity": 2, "raman_active": false, "kinetic_energy": "O 63%, K 21%, P 16%", "motion": "bends P₈O₂₄ groups"}, {"frequency_cm-1": 178, "symmetry": "Au (∥ b)", "relative_intensity": 0, "raman_active": false, "kinetic_energy": "O 61%, Ga 26%", "motion": "bends P₈O₂₄ groups"}, {"frequency_cm-1": 180, "symmetry": "Bg", "relative_intensity": null, "raman_active": true, "kinetic_energy": "O 72%, P 28%"}, {"frequency_cm-1": 181, "symmetry": "Bu (⊥ b)", "relative_intensity": 1, "raman_active": false, "kinetic_energy": "O 61%, Ga 27%", "motion": "bends P₈O₂₄ groups"}, {"frequency_cm-1": 183, "symmetry": "Bg", "relative_intensity": null, "raman_active": true, "kinetic_energy": "O 75%, P 23%", "motion": "bends P₈O₂₄ groups"}, {"frequency_cm-1": 187, "symmetry": "Ag", "relative_intensity": null, "raman_active": true, "kinetic_energy": "O 79%, P 21%", "motion": "bends P₈O₂₄ groups"}, {"frequency_cm-1": 206, "symmetry": "Au (∥ b)", "relative_intensity": 2, "raman_active": false, "kinetic_energy": "O 51%, Ga 37%"}, {"frequency_cm-1": 211, "symmetry": "Ag", "relative_intensity": null, "raman_active": true, "kinetic_energy": "O 82%, P 17%", "motion": "bends P₈O₂₄ groups"}, {"frequency_cm-1": 211, "symmetry": "Bu (⊥ b)", "relative_intensity": 1, "raman_active": false, "kinetic_energy": "O 69%, Ga 20%", "motion": "bends P₈O₂₄ groups"}, {"frequency_cm-1": 216, "symmetry": "Au (∥ b)", "relative_intensity": 0, "raman_active": false, "kinetic_energy": "O 72%, Ga 15%", "motion": "bends P₈O₂₄ groups"}, {"frequency_cm-1": 227, "symmetry": "Bu (⊥ b)", "relative_intensity": 6, "raman_active": false, "kinetic_energy": "O 67%, Ga 28%", "motion": "bends P₈O₂₄ groups"}, {"frequency_cm-1": 231, "symmetry": "Ag", "relative_intensity": null, "raman_active": true, "kinetic_energy": "O 82%, P 18%", "motion": "bends P₈O₂₄ groups"}, {"frequency_cm-1": 231, "symmetry": "Bg", "relative_intensity": null, "raman_active": true, "kinetic_energy": "O 79%, P 20%", "motion": "bends P₈O₂₄ groups"}, {"frequency_cm-1": 243, "symmetry": "Au (∥ b)", "relative_intensity": 0, "raman_active": false, "kinetic_energy": "O 51%, Ga 32%, P 17%", "motion": "bends P₈O₂₄ groups"}, {"frequency_cm-1": 244, "symmetry": "Ag", "relative_intensity": null, "raman_active": true, "kinetic_energy": "O 83%, P 17%", "motion": "bends P₈O₂₄ groups"}, {"frequency_cm-1": 248, "symmetry": "Au (∥ b)", "relative_intensity": 0, "raman_active": false, "kinetic_energy": "O 52%, Ga 43%", "motion": "bends P₈O₂₄ groups"}, {"frequency_cm-1": 251, "symmetry": "Bu (⊥ b)", "relative_intensity": 3, "raman_active": false, "kinetic_energy": "O 74%, P 17%", "motion": "bends P₈O₂₄ groups"}, {"frequency_cm-1": 255, "symmetry": "Bg", "relative_intensity": null, "raman_active": true, "kinetic_energy": "O 85%, P 15%", "motion": "bends P₈O₂₄ groups"}, {"frequency_cm-1": 275, "symmetry": "Bu (⊥ b)", "relative_intensity": 3, "raman_active": false, "kinetic_energy": "O 47%, Ga 34%, P 18%", "motion": "bends P₈O₂₄ groups"}, {"frequency_cm-1": 300, "symmetry": "Ag", "relative_intensity": null, "raman_active": true, "kinetic_energy": "O 84%, P 16%", "motion": "bends P₈O₂₄ groups"}, {"frequency_cm-1": 302, "symmetry": "Bg", "relative_intensity": null, "raman_active": true, "kinetic_energy": "O 87%", "motion": "bends P₈O₂₄ groups"}, {"frequency_cm-1": 306, "symmetry": "Bu (⊥ b)", "relative_intensity": 7, "raman_active": false, "kinetic_energy": "O 62%, Ga 29%", "motion": "bends P₈O₂₄ groups"}, {"frequency_cm-1": 311, "symmetry": "Au (∥ b)", "relative_intensity": 3, "raman_active": false, "kinetic_energy": "O 59%, Ga 30%", "motion": "bends P₈O₂₄ groups"}, {"frequency_cm-1": 318, "symmetry": "Bu (⊥ b)", "relative_intensity": 9, "raman_active": false, "kinetic_energy": "O 55%, Ga 35%", "motion": "bends P₈O₂₄ groups"}, {"frequency_cm-1": 337, "symmetry": "Ag", "relative_intensity": null, "raman_active": true, "kinetic_energy": "O 92%", "motion": "bends P₈O₂₄ groups"}, {"frequency_cm-1": 342, "symmetry": "Bg", "relative_intensity": null, "raman_active": true, "kinetic_energy": "O 79%, P 21%", "motion": "bends P₈O₂₄ groups"}, {"frequency_cm-1": 348, "symmetry": "Bu (⊥ b)", "relative_intensity": 0, "raman_active": false, "kinetic_energy": "O 84%", "motion": "bends P₈O₂₄ groups"}, {"frequency_cm-1": 353, "symmetry": "Au (∥ b)", "relative_intensity": 2, "raman_active": false, "kinetic_energy": "O 87%", "motion": "bends P₈O₂₄ groups"}, {"frequency_cm-1": 363, "symmetry": "Au (∥ b)", "relative_intensity": 3, "raman_active": false, "kinetic_energy": "O 81%", "motion": "bends P₈O₂₄ groups"}, {"frequency_cm-1": 366, "symmetry": "Bg", "relative_intensity": null, "raman_active": true, "kinetic_energy": "O 93%", "motion": "bends P₈O₂₄ groups"}, {"frequency_cm-1": 385, "symmetry": "Ag", "relative_intensity": null, "raman_active": true, "kinetic_energy": "O 94%", "motion": "bends P₈O₂₄ groups"}, {"frequency_cm-1": 390, "symmetry": "Bu (⊥ b)", "relative_intensity": 0, "raman_active": false, "kinetic_energy": "O 93%", "motion": "bends P₈O₂₄ groups"}, {"frequency_cm-1": 413, "symmetry": "Ag", "relative_intensity": null, "raman_active": true, "kinetic_energy": "O 87%", "motion": "bends P₈O₂₄ groups"}, {"frequency_cm-1": 420, "symmetry": "Bu (⊥ b)", "relative_intensity": 17, "raman_active": false, "kinetic_energy": "O 86%", "motion": "bends P₈O₂₄ groups"}, {"frequency_cm-1": 429, "symmetry": "Au (∥ b)", "relative_intensity": 3, "raman_active": false, "kinetic_energy": "O 77%, P 18%", "motion": "bends P₈O₂₄ groups"}, {"frequency_cm-1": 445, "symmetry": "Bg", "relative_intensity": null, "raman_active": true, "kinetic_energy": "O 72%, P 28%", "motion": "bends P₈O₂₄ groups"}, {"frequency_cm-1": 449, "symmetry": "Bg", "relative_intensity": null, "raman_active": true, "kinetic_energy": "O 68%, P 32%", "motion": "bends P₈O₂₄ groups"}, {"frequency_cm-1": 464, "symmetry": "Ag", "relative_intensity": null, "raman_active": true, "kinetic_energy": "O 88%", "motion": "bends P₈O₂₄ groups"}, {"frequency_cm-1": 466, "symmetry": "Au (∥ b)", "relative_intensity": 19, "raman_active": false, "kinetic_energy": "O 58%, P 40%", "motion": "bends P₈O₂₄ groups"}, {"frequency_cm-1": 476, "symmetry": "Bg", "relative_intensity": null, "raman_active": true, "kinetic_energy": "O 67%, P 33%", "motion": "bends P₈O₂₄ groups"}, {"frequency_cm-1": 476, "symmetry": "Bu (⊥ b)", "relative_intensity": 17, "raman_active": false, "kinetic_energy": "O 62%, P 34%", "motion": "bends P₈O₂₄ groups"}, {"frequency_cm-1": 496, "symmetry": "Ag", "relative_intensity": null, "raman_active": true, "kinetic_energy": "O 82%, P 18%", "motion": "bends P₈O₂₄ groups"}, {"frequency_cm-1": 501, "symmetry": "Bu (⊥ b)", "relative_intensity": 2, "raman_active": false, "kinetic_energy": "O 72%, P 25%", "motion": "bends P₈O₂₄ groups"}, {"frequency_cm-1": 504, "symmetry": "Au (∥ b)", "relative_intensity": 6, "raman_active": false, "kinetic_energy": "O 77%, P 16%", "motion": "bends P₈O₂₄ groups"}, {"frequency_cm-1": 514, "symmetry": "Au (∥ b)", "relative_intensity": 1, "raman_active": false, "kinetic_energy": "O 69%, P 25%", "motion": "bends P₈O₂₄ groups"}, {"frequency_cm-1": 528, "symmetry": "Bg", "relative_intensity": null, "raman_active": true, "kinetic_energy": "O 76%, P 24%", "motion": "bends P₈O₂₄ groups"}, {"frequency_cm-1": 529, "symmetry": "Ag", "relative_intensity": null, "raman_active": true, "kinetic_energy": "O 82%, P 18%", "motion": "bends P₈O₂₄ groups"}, {"frequency_cm-1": 546, "symmetry": "Bg", "relative_intensity": null, "raman_active": true, "kinetic_energy": "O 69%, P 31%", "motion": "bends P₈O₂₄ groups"}, {"frequency_cm-1": 546, "symmetry": "Bu (⊥ b)", "relative_intensity": 2, "raman_active": false, "kinetic_energy": "O 93%", "motion": "bends P₈O₂₄ groups"}, {"frequency_cm-1": 555, "symmetry": "Au (∥ b)", "relative_intensity": 8, "raman_active": false, "kinetic_energy": "O 64%, P 29%", "motion": "bends P₈O₂₄ groups"}, {"frequency_cm-1": 580, "symmetry": "Bu (⊥ b)", "relative_intensity": 7, "raman_active": false, "kinetic_energy": "O 70%, P 24%", "motion": "bends P₈O₂₄ groups"}, {"frequency_cm-1": 590, "symmetry": "Ag", "relative_intensity": null, "raman_active": true, "kinetic_energy": "O 67%, P 33%", "motion": "bends P₈O₂₄ groups"}, {"frequency_cm-1": 590, "symmetry": "Bg", "relative_intensity": null, "raman_active": true, "kinetic_energy": "O 80%, P 20%", "motion": "bends P₈O₂₄ groups"}, {"frequency_cm-1": 595, "symmetry": "Au (∥ b)", "relative_intensity": 0, "raman_active": false, "kinetic_energy": "O 81%, P 18%", "motion": "bends P₈O₂₄ groups"}, {"frequency_cm-1": 609, "symmetry": "Ag", "relative_intensity": null, "raman_active": true, "kinetic_energy": "O 87%", "motion": "bends P₈O₂₄ groups"}, {"frequency_cm-1": 622, "symmetry": "Bu (⊥ b)", "relative_intensity": 3, "raman_active": false, "kinetic_energy": "O 76%, P 19%", "motion": "bends P₈O₂₄ groups"}, {"frequency_cm-1": 718, "symmetry": "Bu (⊥ b)", "relative_intensity": 3, "raman_active": false, "kinetic_energy": "O 58%, P 42%", "motion": "stretches P–O symmetrically"}, {"frequency_cm-1": 728, "symmetry": "Ag", "relative_intensity": null, "raman_active": true, "kinetic_energy": "O 52%, P 48%", "motion": "stretches P–O"}, {"frequency_cm-1": 729, "symmetry": "Bg", "relative_intensity": null, "raman_active": true, "kinetic_energy": "P 54%, O 46%", "motion": "stretches P–O"}, {"frequency_cm-1": 746, "symmetry": "Au (∥ b)", "relative_intensity": 3, "raman_active": false, "kinetic_energy": "O 60%, P 39%", "motion": "stretches P–O symmetrically"}, {"frequency_cm-1": 765, "symmetry": "Ag", "relative_intensity": null, "raman_active": true, "kinetic_energy": "O 67%, P 33%", "motion": "stretches P–O symmetrically"}, {"frequency_cm-1": 765, "symmetry": "Bu (⊥ b)", "relative_intensity": 7, "raman_active": false, "kinetic_energy": "P 71%, O 29%", "motion": "stretches P–O"}, {"frequency_cm-1": 772, "symmetry": "Au (∥ b)", "relative_intensity": 2, "raman_active": false, "kinetic_energy": "P 65%, O 35%", "motion": "stretches P–O"}, {"frequency_cm-1": 791, "symmetry": "Ag", "relative_intensity": null, "raman_active": true, "kinetic_energy": "P 82%, O 18%", "motion": "stretches P–O"}, {"frequency_cm-1": 883, "symmetry": "Bg", "relative_intensity": null, "raman_active": true, "kinetic_energy": "O 83%, P 17%", "motion": "stretches P–O antisymmetrically"}, {"frequency_cm-1": 920, "symmetry": "Bu (⊥ b)", "relative_intensity": 96, "raman_active": false, "kinetic_energy": "O 80%, P 20%", "motion": "stretches P–O antisymmetrically"}, {"frequency_cm-1": 966, "symmetry": "Au (∥ b)", "relative_intensity": 100, "raman_active": false, "kinetic_energy": "O 80%, P 20%", "motion": "stretches P–O antisymmetrically"}, {"frequency_cm-1": 1027, "symmetry": "Ag", "relative_intensity": null, "raman_active": true, "kinetic_energy": "O 73%, P 27%", "motion": "stretches P–O"}, {"frequency_cm-1": 1038, "symmetry": "Bg", "relative_intensity": null, "raman_active": true, "kinetic_energy": "O 72%, P 28%", "motion": "stretches P–O"}, {"frequency_cm-1": 1047, "symmetry": "Bg", "relative_intensity": null, "raman_active": true, "kinetic_energy": "O 89%", "motion": "stretches P–O"}, {"frequency_cm-1": 1078, "symmetry": "Bu (⊥ b)", "relative_intensity": 16, "raman_active": false, "kinetic_energy": "O 71%, P 29%", "motion": "stretches P–O"}, {"frequency_cm-1": 1084, "symmetry": "Au (∥ b)", "relative_intensity": 2, "raman_active": false, "kinetic_energy": "O 72%, P 28%", "motion": "stretches P–O"}, {"frequency_cm-1": 1085, "symmetry": "Bu (⊥ b)", "relative_intensity": 14, "raman_active": false, "kinetic_energy": "O 90%", "motion": "stretches P–O"}, {"frequency_cm-1": 1095, "symmetry": "Au (∥ b)", "relative_intensity": 0, "raman_active": false, "kinetic_energy": "O 94%", "motion": "stretches P–O"}, {"frequency_cm-1": 1101, "symmetry": "Bg", "relative_intensity": null, "raman_active": true, "kinetic_energy": "O 89%", "motion": "stretches P–O"}, {"frequency_cm-1": 1110, "symmetry": "Ag", "relative_intensity": null, "raman_active": true, "kinetic_energy": "O 80%, P 20%", "motion": "stretches P–O"}, {"frequency_cm-1": 1148, "symmetry": "Au (∥ b)", "relative_intensity": 0, "raman_active": false, "kinetic_energy": "O 70%, P 29%", "motion": "stretches P–O"}, {"frequency_cm-1": 1149, "symmetry": "Bu (⊥ b)", "relative_intensity": 23, "raman_active": false, "kinetic_energy": "O 72%, P 28%", "motion": "stretches P–O symmetrically"}, {"frequency_cm-1": 1158, "symmetry": "Bg", "relative_intensity": null, "raman_active": true, "kinetic_energy": "O 70%, P 30%", "motion": "stretches P–O"}, {"frequency_cm-1": 1179, "symmetry": "Ag", "relative_intensity": null, "raman_active": true, "kinetic_energy": "O 59%, P 41%", "motion": "stretches P–O"}, {"frequency_cm-1": 1186, "symmetry": "Bg", "relative_intensity": null, "raman_active": true, "kinetic_energy": "O 59%, P 41%", "motion": "stretches P–O antisymmetrically"}, {"frequency_cm-1": 1206, "symmetry": "Au (∥ b)", "relative_intensity": 0, "raman_active": false, "kinetic_energy": "O 56%, P 44%", "motion": "stretches P–O antisymmetrically"}, {"frequency_cm-1": 1207, "symmetry": "Ag", "relative_intensity": null, "raman_active": true, "kinetic_energy": "O 67%, P 33%", "motion": "stretches P–O"}, {"frequency_cm-1": 1214, "symmetry": "Bu (⊥ b)", "relative_intensity": 65, "raman_active": false, "kinetic_energy": "O 56%, P 44%", "motion": "stretches P–O antisymmetrically"}, {"frequency_cm-1": 1287, "symmetry": "Bu (⊥ b)", "relative_intensity": 30, "raman_active": false, "kinetic_energy": "O 58%, P 42%", "motion": "stretches P–O antisymmetrically"}, {"frequency_cm-1": 1291, "symmetry": "Bg", "relative_intensity": null, "raman_active": true, "kinetic_energy": "O 57%, P 43%", "motion": "stretches P–O antisymmetrically"}, {"frequency_cm-1": 1294, "symmetry": "Au (∥ b)", "relative_intensity": 20, "raman_active": false, "kinetic_energy": "O 57%, P 43%", "motion": "stretches P–O antisymmetrically"}, {"frequency_cm-1": 1326, "symmetry": "Ag", "relative_intensity": null, "raman_active": true, "kinetic_energy": "O 57%, P 43%", "motion": "stretches P–O antisymmetrically"}]}, "structure": {"cell": {"a": 16.828, "b": 12.285, "c": 5.134, "beta": 101.08}, "sites": [["K", "4i", 0.0912, 0, 0.7429], ["Ga", "4e", 0.25, 0.25, 0], ["P", "8j", 0.0773, 0.2223, 0.1641], ["P", "8j", 0.1897, 0.3799, 0.4689], ["O", "4g", 0, 0.2851, 0], ["O", "4i", 0.3414, 0, 0.6086], ["O", "8j", 0.0539, 0.1229, 0.2881], ["O", "8j", 0.1081, 0.3149, 0.3821], ["O", "8j", 0.1381, 0.2124, 0.9841], ["O", "8j", 0.2164, 0.3743, 0.7628], ["O", "8j", 0.249, 0.152, 0.694]], "relaxed_in": "r²SCAN", "starting_structure": "a measured one from the Crystallography Open Database"}, "ground_state": {"method": "r²SCAN", "program": "dft", "energy_above_hull_meV_per_atom": 0, "magnetic_order": "none"}, "notes_on_the_results": {"notes": ["The second strongest line, at 920 cm⁻¹, is 96% as strong as the strongest, so a small error could make them change places.", "The Born charges, as means over directions and each element's atoms, are 1.26 for K, 3.37 for Ga, 3.52 for P and −1.56 for O. A line's dipole needn't follow from the mean Born charges, since their principal values run from 2.72 to 4.07 for Ga, from 2.77 to 4.39 for P and from −3.76 to −0.73 for O."]}, "run_times": {"this_property": ["r²SCAN DFPT Γ-point phonons, permittivity and Born charges with their ground state (36 atoms, 24 k-points, further k-points of its own for the field's response): 2.9 min on 16 vCPUs (AMD EPYC)."]}}